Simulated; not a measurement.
{"formula": "CaZnOSe", "space_group": "Cmc2_1", "property": "electric field gradients and quadrupole couplings", "method": {"name": "r²SCAN", "program": "dft", "known_error": "In our tests on 74 crystals, 83 quadrupole couplings of various elements lay typically 10% from the measured ones, and within 25% four times in five, though small ones can be far off."}, "notes": ["The gradients are for atoms at rest. Vzz is the tensor's principal value of largest size. A coupling is the size of eQVzz/h, for the isotope's tabulated quadrupole moment Q (Stone, IAEA, INDC(NDS)-0833, 2021).", "The remaining notes are on the crystal's structure and ground state.", "The gap in r²SCAN is typically 20 to 30% too narrow, by our tests."], "values": {"sites": {"Ca": {"Vzz_1e21_V_per_m2": -3.83, "asymmetry": 0.53, "isotope": "43Ca", "quadrupole_coupling_size_MHz": 3.78, "highest_NQR_line_MHz": 0.786}, "Zn": {"Vzz_1e21_V_per_m2": -6.8, "asymmetry": 0.43, "Vzz_axis": "at 21° to its shortest bond (to O)", "isotope": "67Zn", "quadrupole_coupling_size_MHz": 20.1, "highest_NQR_line_MHz": 5.82}, "O": {"Vzz_1e21_V_per_m2": 5.66, "asymmetry": 0.68, "isotope": "17O", "quadrupole_coupling_size_MHz": 3.5, "highest_NQR_line_MHz": 0.977}, "Se": {"Vzz_1e21_V_per_m2": -9.26, "asymmetry": 0.21}}}, "structure": {"cell": {"a": 3.873, "b": 13.333, "c": 5.888}, "sites": [["Ca", "4a", 0, 0.1541, 0], ["Zn", "4a", 0, 0.442, 0.1115], ["O", "4a", 0, 0.4338, 0.4462], ["Se", "4a", 0, 0.1639, 0.4966]], "relaxed_in": "r²SCAN", "starting_structure": "a calculated one from the Open Quantum Materials Database"}, "ground_state": {"method": "r²SCAN", "program": "dft", "energy_above_hull_meV_per_atom": 36, "magnetic_order": "none"}, "run_times": {"this_property": ["r²SCAN single point with electric field gradients (8 atoms, 320 k-points): 20 s on 4 vCPUs (AMD EPYC)."]}}